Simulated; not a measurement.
{"formula": "Ta9NbO25", "space_group": "I-4", "property": "refractive index and optical absorption", "method": {"name": "r²SCAN by independent particles, moved to HSE06's gap, without excitons, local fields, phonons or spin–orbit coupling", "program": "dft", "known_error": "In our tests on 54 crystals with direct gaps over 1.2 eV, it missed the refractive index measured below the gap by 3% on average, while Abbe numbers were about a quarter too high, and absorption near the edge was often only half the measured."}, "notes": ["The onsets share the error of HSE06's gap. In our tests on 35 oxides of early transition metals to which it gave over 4 eV, HSE06's gap was always wider than the measured one, mostly an edge of absorption, by 1.0 eV on average.", "Coordinates of k are in the reciprocal axes of the conventional cell.", "The remaining notes are on the crystal's structure and ground state.", "In a wide-gap oxide of Ti, V, Nb, Ta, Mo or W, the gap in r²SCAN is typically 0 to 15% below the measured edge of absorption, by our tests."], "structure": {"cell": {"a": 15.835, "c": 3.821}, "sites": [["Ta", "2a", 0, 0, 0], ["Ta", "8g", 0.1008, 0.22, 0.0051], ["Ta", "8g", 0.1207, 0.6795, 0.9912], ["Nb", "2c", 0, 0.5, 0.25], ["O", "2b", 0, 0, 0.5], ["O", "8g", 0.0129, 0.7217, 0.9999], ["O", "8g", 0.0507, 0.1157, 0.0031], ["O", "8g", 0.0598, 0.4221, 0.5085], ["O", "8g", 0.1124, 0.2517, 0.5048], ["O", "8g", 0.1497, 0.6606, 0.4936], ["O", "8g", 0.177, 0.7859, 0.9957]], "relaxed_in": "r²SCAN", "starting_structure": "a guess, made by putting other elements into another crystal's structure, and relaxing or resizing it with learned potentials"}, "values": {"refractive_index_at_long_wavelengths": 2.08, "electronic_permittivity": 4.33, "refractive_index_at_589_nm": 2.14, "refractive_index_at_589_nm_by_polarisation": {"across c": 2.16, "along c": 2.09}, "birefringence_at_long_wavelengths": 0.066, "birefringence_at_589_nm": 0.073, "abbe_number": 27, "onset_of_direct_absorption_at_1_per_μm_eV": 4.75, "onset_above_band_gap_eV": 0.36, "onset_of_direct_absorption_at_10_per_μm_eV": 5.06, "direct_absorption_at_589_nm_per_μm": 0, "efficiency_of_an_ideal_solar_cell_0.5_μm_thick_by_direct_absorption_percent": 0.0}, "ground_state": {"method": "r²SCAN", "program": "dft", "energy_above_hull_meV_per_atom": 0, "magnetic_order": "none"}, "notes_on_the_results": {"notes": ["Every transition is moved up by 0.99 eV, which makes the least direct gap 4.43 eV, as in HSE06. The band gap in HSE06 is 4.39 eV, and without phonons nothing is absorbed between the two.", "The transition across r²SCAN's least direct gap, at the zone-boundary point k = (0.5, 0.5, 0), is forbidden or nearly so: its Kane energy 2|p|²/m is under 0.01 eV. The first transition at that point whose mean Kane energy is 1 eV or more lies 0.93 eV higher.", "Direct absorption that is under 1 per μm, but can still matter in a thick piece, begins at the least direct gap of 4.43 eV.", "Some polarisation reaches 1 per μm at 4.73 eV, and at 4.87 eV all of them do, a spread of 0.14 eV. By axis, it is first reached at 4.73 eV across c and 4.87 eV along c.", "Up to 11 eV, the mean ε₂, smoothed, has peaks of 6.3 at 5.9 eV and 7.2 at 6.9 eV."]}, "run_times": {"this_property": ["HSE06 single point with band energies (35 atoms, 24 k-points, bands at 2 k-points): 1.8 min on 16 vCPUs (AMD EPYC).", "r²SCAN single point with independent-particle optics, 2 runs (35 atoms, 40 k-points): 74 s (1 k-point for the optics, 105 empty bands) and 21 min (153 empty bands) on 4 vCPUs (AMD EPYC).", "Together these used 2.0 vCPU-hours."]}}